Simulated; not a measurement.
{"defect": "Cl in place of O", "place": "1.6 Å from the electrode's outer plane at interface 1", "stack": "orthorhombic Hf₀.₅Zr₀.₅O₂ between TiN(111) electrodes", "series": ["Cl in place of O, in a stack of orthorhombic Hf₀.₅Zr₀.₅O₂ between TiN(111) electrodes, by its depth", "Impurities in place of O at interface 1, in a stack of orthorhombic Hf₀.₅Zr₀.₅O₂ between TiN(111) electrodes, by the element", "Cl in place of O at the interface, for orthorhombic Hf₀.₅Zr₀.₅O₂ between electrodes, by the electrode"], "model": "The clean cell has 356 atoms and an area of 160 Å², with sides of 15.2 and 10.5 Å. It repeats the electrode and the oxide with no vacuum, so it's a shorted capacitor with two interfaces, whose outer planes of metal are 17.9 Å apart. The electrode is 7 atomic planes of rock-salt TiN(111), ending in Ti. It's strained by +1.6% and +1.3% in the plane, to fit the oxide, which has r²SCAN's lattice. The oxide has its exact formula, with no further oxygen for the electrode. Its interior is polarised across the layers, from interface 2 towards interface 1, and its planes of Hf and Zr alternate. From interface 1 to 2, its planes of 12 cations have 12, 24, 24, 24, 24, 24 and 12 O atoms before, between and after them. The learned potential PET-MAD annealed its faces from 2200 K, with springs that kept the electrode whole and the layers from mixing. r²SCAN took the lowest of 3 such stacks, tried 28 local disturbances on it (none of the last round lowered it by over 0.06 eV), and relaxed its atoms and period. It is one model, and a real interface has many structures.", "method": "Plane-wave PAW DFT, with waves that fade out about a cutoff of 510 eV and end at 561, a shifted 2×2×1 k-mesh and 0.2 eV of Gaussian smearing, extrapolated to none. The meta-GGA r²SCAN relaxed all the atoms. The screened hybrid HSE06, the meta-GGA LAK and the GGA PBEsol are single points on its structures. Each functional's last run had a search for lower electronic states, and a free spin unless a note says otherwise. A hybrid gives the oxide the widest gap of these, and is the least suited to the metal. The learned potential PET-MAD relaxed 11 starts at this site. r²SCAN relaxed 2 of the resulting forms. Before r²SCAN's lowest form was chosen, another learned potential relaxed 64 distortions of the best so far, and r²SCAN relaxed 1 of the new forms that it gave. The lattice is the clean stack's. Every formation energy includes r²SCAN's step to a 4×4×1 mesh, which is +0.01 eV. The oxide's band edges are its bulk's in the same functional, lined up by the potential at its inner atoms. The cell is neutral, so any charge on the defect comes from the electrodes, whose Fermi level sets it. Every value is for this cell's 6.3 × 10¹³ defects per cm², with no correction to a lone defect. Inside the oxide that density favours smaller charges, lowers a positive defect's levels and raises a negative one's. No value has vibrations or temperature.", "known_errors": "Against 10 measured barriers for electrons, in stacks with stoichiometric interfaces, HSE06 was 1.34 eV off on average (42% of their size), mostly too low. That failed our check, as it did no better between like cases than predicting no change. Against 8 measured barriers for electrons, in stacks with oxidised interfaces, HSE06 was 0.80 eV off on average (25% of their size), mostly too low. That failed our check, as it did no better between like cases than predicting no change. A defect's shift of the barrier had the measured sign in 9 of 9 cases in HSE06, as a median over sites, though 7 of those medians were under 0.1 eV. No formation energy or size of a shift was checked. Where this model's barriers differ from a real gate's, a defect inside the oxide can take another charge there, and its energy differs by about its charge times that. In r²SCAN, doubling the cell's area (at one k-point) lowered the formation energies of charged defects inside the oxide by 0.07 to 0.21 eV in HfO₂ (four cases, averaging 3.5% of their mean size) and by 0.4 to 0.5 eV in SiO₂ (three, 23%). It moved two in amorphous Al₂O₃ by −0.1 and +0.7 eV, the second of which had rebuilt the small cell's glass, and two at an interface by up to 0.06 eV. A harder search, from other random starts, agreed within 0.02 eV in 22 of 23 sampled cases, and lowered one O vacancy in a glass by 1.4 eV (23%). Both used only PET-MAD. Further starts from another learned potential lowered 5 of 50 cases by over 0.1 eV, by a median of 0.4 eV (19%) and up to 4.8, and the method says whether this case had those. No search annealed, so a lower form can still be missed, above all in a glass.", "notes": ["In r²SCAN O141 has left its own site and taken the O's, so the values include that move.", "In HSE06, LAK, r²SCAN and PBEsol the oxide's inner atoms hold a little charge at the Fermi level, in the tails of the electrode's states or in states of their own.", "With a free spin HSE06 makes a false magnet of this electrode (0.10 μB on its average atom), so its values here have no spin.", "In LAK the spins of far atoms differ from the clean stack's, which adds noise to that energy."], "conventions": "A formation energy exchanges atoms with Cl₂ molecules and O₂ molecules. Edges and peaks count from the Fermi level, and the near atoms' places from the defect, with z rising through the oxide from interface 1 to 2. The barrier runs from the Fermi level to the oxide's conduction edge. The bands' shift fades towards a far electrode because the two are shorted. The barrier's shift follows that of the bands back to the nearer interface, and a positive one raises the electrode's effective work function. A peak is one in the density of Kohn–Sham states on the oxide's atoms near the defect, between −5 and +2.8 eV, and isn't a charge transition level. An orbital of both spins that lay wholly on those atoms would count as two states.", "the_site_in_the_clean_stack_in_r²SCAN": [{"atom": "O142", "bonds_angstrom": ["Zr 2.02", "Ti 2.06", "Ti 2.11", "Ti 2.12"], "bader_charge": -1.37}], "electron_barrier_of_the_clean_interface_eV": {"HSE06": 0.73, "LAK": 0.5, "r²SCAN": 0.49, "PBEsol": 0.39}, "agreement_of_the_functionals": {"formation_energy": "the same sign in all, with a spread of 0.51 eV, or 15% of its mean size", "shift_of_the_barrier": "within 0.02 eV of zero in all, with a spread of 0.00 eV"}, "relaxed_structure": {"r²SCAN": {"bonds_angstrom": {"Cl357": {"Ti129": 2.46, "Ti126": 2.48, "Zr154": 2.49, "Zr153": 2.53, "Ti125": 2.6}}, "new_bonds_between_host_atoms_angstrom": {"Ti129–O141": 2.07, "Ti133–O141": 2.09, "O141–Zr158": 2.02}, "broken_bonds_angstrom": {"Ti125–Zr153": 3.93, "Ti126–O141": 3.7, "Ti131–O141": 4.81, "O141–Zr155": 4.39}, "largest_move_of_a_host_atom_angstrom": {"within 5 Å": 2.99, "beyond": 0.13}, "near_atoms_angstrom": {"Cl357": [0.0, 0.0, 0.0], "Ti129": [1.42, -0.91, -1.79], "Ti126": [-0.23, 1.79, -1.71], "Zr154": [-1.85, 1.44, 0.85], "Zr153": [0.63, -2.12, 1.23], "Ti125": [-1.79, -0.95, -1.64], "O141": [2.82, 0.02, -0.59], "O143": [1.45, -2.6, -0.57], "O177": [0.04, -0.95, 2.9], "O178": [-0.39, 1.84, 2.43], "O172": [2.32, -0.52, 2.0], "O150": [-3.16, 0.11, -0.38], "N109": [1.3, 0.89, -2.81], "N108": [-0.22, -1.78, -2.74], "N105": [-1.77, 0.86, -2.76], "O168": [-2.57, -0.28, 2.26], "Hf191": [1.13, 0.74, 3.27]}}}, "other_minima_without_the_electronic_search": {"r²SCAN": [{"eV_higher": 0.19, "bonded_to": "three Ti and two Zr"}]}, "electrons": {"HSE06": {"oxide_edges_nearest_the_defect_in_the_clean_stack_eV": {"valence": -4.83, "conduction": 0.73}, "those_edges_as_the_layer_of_defects_shifts_them_eV": {"valence": -4.83, "conduction": 0.73}, "peaks_that_it_adds_in_that_gap": "none found", "bader_electrons_gained_by_the_electrode": 0.48, "bader_charges": {"Cl357": -0.94, "Ti129": 1.79, "Ti126": 1.13, "Zr154": 1.35, "Zr153": 2.01, "Ti125": 1.57}, "their_changes_from_the_clean_stack": {"Ti129": 0.23, "Ti126": -0.11, "Zr154": 0.12, "Zr153": 0.22, "Ti125": 0.28}, "shift_of_the_oxide's_bands_eV_by_distance_from_that_interface": {"4 Å": 0.01, "7 Å": -0.01, "9 Å": -0.01, "12 Å": 0.0, "14 Å": 0.01}}, "LAK": {"oxide_edges_nearest_the_defect_in_the_clean_stack_eV": {"valence": -4.08, "conduction": 0.5}, "those_edges_as_the_layer_of_defects_shifts_them_eV": {"valence": -4.08, "conduction": 0.5}, "peaks_that_it_adds_in_that_gap": "none found", "bader_electrons_gained_by_the_electrode": 0.5, "bader_charges": {"Cl357": -0.94, "Ti129": 1.82, "Ti126": 1.17, "Zr154": 1.3, "Zr153": 2.0, "Ti125": 1.6}, "their_changes_from_the_clean_stack": {"Ti129": 0.25, "Ti126": -0.08, "Zr154": 0.08, "Zr153": 0.22, "Ti125": 0.32}, "spin_on_the_near_atoms_muB": 0.03, "shift_of_the_oxide's_bands_eV_by_distance_from_that_interface": {"4 Å": 0.02, "7 Å": -0.01, "9 Å": -0.01, "12 Å": 0.0, "14 Å": 0.0}}, "r²SCAN": {"oxide_edges_nearest_the_defect_in_the_clean_stack_eV": {"valence": -3.97, "conduction": 0.49}, "those_edges_as_the_layer_of_defects_shifts_them_eV": {"valence": -3.97, "conduction": 0.49}, "peaks_that_it_adds_in_that_gap": "none found", "bader_electrons_gained_by_the_electrode": 0.44, "bader_charges": {"Cl357": -0.94, "Ti129": 1.76, "Ti126": 1.12, "Zr154": 1.33, "Zr153": 1.99, "Ti125": 1.53}, "their_changes_from_the_clean_stack": {"Ti129": 0.22, "Ti126": -0.08, "Zr154": 0.13, "Zr153": 0.23, "Ti125": 0.28}, "spin_on_the_near_atoms_muB": 0.01, "shift_of_the_oxide's_bands_eV_by_distance_from_that_interface": {"4 Å": 0.01, "7 Å": -0.01, "9 Å": -0.01, "12 Å": 0.0, "14 Å": 0.0}}, "PBEsol": {"oxide_edges_nearest_the_defect_in_the_clean_stack_eV": {"valence": -3.49, "conduction": 0.39}, "those_edges_as_the_layer_of_defects_shifts_them_eV": {"valence": -3.49, "conduction": 0.39}, "peaks_that_it_adds_in_that_gap": "none found", "bader_electrons_gained_by_the_electrode": 0.39, "bader_charges": {"Cl357": -0.91, "Ti129": 1.67, "Ti126": 1.06, "Zr154": 1.31, "Zr153": 1.93, "Ti125": 1.44}, "their_changes_from_the_clean_stack": {"Ti129": 0.2, "Ti126": -0.09, "Zr154": 0.16, "Zr153": 0.22, "Ti125": 0.25}, "spin_on_the_near_atoms_muB": 0.0, "shift_of_the_oxide's_bands_eV_by_distance_from_that_interface": {"4 Å": 0.01, "7 Å": -0.01, "9 Å": -0.01, "12 Å": 0.0, "14 Å": 0.0}}}, "run_times": ["search of the defect's forms with the learned potential PET-MAD (356 atoms): 308 s on 16 vCPUs (AMD EPYC).", "relaxation with r²SCAN (356 atoms): 15 s on one H200.", "single point with r²SCAN (356 atoms): 3,447 s on 32 vCPUs (AMD EPYC).", "relaxation with r²SCAN, 2 runs (356 atoms): 2,040 to 4,038 s each on 32 vCPUs (Intel Xeon).", "relaxations with a learned potential, and not DFT (356 atoms): 14 s on one shared H100.", "relaxation with r²SCAN (356 atoms): 60 s on one H100.", "single point with r²SCAN, 2 runs (356 atoms): 117 to 119 s each on one H100.", "single point with r²SCAN (356 atoms): 243 s on one H200.", "single point with HSE06, 2 runs (356 atoms): 126 to 2,699 s each on one H200.", "single point with HSE06 (356 atoms): 153 s on one H100.", "single point with LAK (356 atoms): 6,548 s on 32 vCPUs (AMD EPYC).", "single point with LAK (356 atoms): 180 s on one H100.", "single point with PBEsol (356 atoms): 561 s on 32 vCPUs (AMD EPYC).", "single point with PBEsol (356 atoms): 45 s on one H100."]}